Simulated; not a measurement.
{"formula": "Ag4BrCl6", "space_group": "Cm", "property": "relaxed structure and formation energy", "method": {"name": "r²SCAN+rVV10", "program": "dft"}, "notes": ["The hull is built from a list of measured and predicted phases of these elements, in the same method. Most of those were relaxed by a learned potential and then loosely by DFT, which in a few left the potential's cell as it was.", "In our tests the cohesive energies of 22 transition metals missed by 0.4 eV per atom on average, and a compound carries its elements' errors in proportion.", "The states at the Fermi level are averaged over about 0.1 eV.", "A label such as Ag1 counts that element's sites, in the structure's order.", "The formation energy is relative to fcc Ag, solid Br₂ and Cl₂ molecules.", "Our list of phases has no other structure of this formula, so none was compared.", "Without a U, r²SCAN+rVV10 can turn an insulating oxide or halide with moments into a metal.", "r²SCAN+rVV10 can give a metal moments that are too large, or that the real one lacks, and can choose the wrong order."], "structure": {"cell": {"a": 10.656, "b": 8.648, "c": 7.939, "beta": 130.77}, "sites": [["Ag", "2a", 0, 0, 0], ["Ag", "2a", 0.2805, 0, 0.9416], ["Ag", "4b", 0.0234, 0.2682, 0.44], ["Br", "2a", 0.89, 0, 0.2731], ["Cl", "2a", 0.2936, 0, 0.3369], ["Cl", "2a", 0.714, 0, 0.6398], ["Cl", "4b", 0.0005, 0.3053, 0.1132], ["Cl", "4b", 0.0668, 0.2033, 0.7766]], "relaxed_in": "r²SCAN+rVV10", "before_relaxation": {"source": "a calculated one from the Alexandria database", "space_group": "Cm", "cell": {"a": 10.98, "b": 8.978, "c": 8.109, "beta": 130.55}, "sites": [["Ag", "2a", 0, 0, 0], ["Ag", "2a", 0.2871, 0, 0.9568], ["Ag", "4b", 0.0296, 0.2701, 0.4477], ["Br", "2a", 0.9238, 0, 0.292], ["Cl", "2a", 0.2931, 0, 0.3208], ["Cl", "2a", 0.7116, 0, 0.6524], ["Cl", "4b", 0.0025, 0.3068, 0.1232], ["Cl", "4b", 0.0718, 0.1967, 0.7743]]}}, "values": {"formation_energy_eV_per_atom": -0.502, "energy_above_hull_meV_per_atom": 80, "cohesive_energy_eV_per_atom": 2.5, "band_gap_eV": 0.0, "states_at_fermi_level_per_eV_per_atom": 0.6, "unenhanced_sommerfeld_coefficient_mJ_per_K2_per_mol_of_atoms": 1.4, "density_g_per_cm3": 4.34, "volume_Å3_per_atom": 25.19, "magnetic_order": "antiferromagnetic", "kind_of_order_is_decided_in_this_method": true, "net_moment_μB_per_formula_unit": 0.0, "dimensions_of_bonding": 3, "is_polar": true, "nearest_neighbours_Å": {"Ag–Cl": 2.45, "Ag–Br": 2.59}, "neighbours": {"Ag1": "6 Cl (2 at 2.45 to 2.47 and 4 at 2.79 to 2.90 Å, the nearest two 174° apart) and 1 Br at 3.06 Å [AgCl₆Br pentagonal bipyramid]", "Ag2": "5 Cl (2 at 2.45, 2 at 2.47 and 1 at 3.05 Å) [AgCl₅ square pyramid]", "Ag3": "4 Cl (2 at 2.46, 1 at 2.54 and 1 at 2.84 Å) and 1 Br at 2.59 Å [distorted AgCl₄Br square pyramid]", "Br": "3 Ag (2 at 2.59 and 1 at 3.06 Å, the nearest two 127° apart)", "Cl1": "4 Ag (1 at 2.45, 2 at 2.84 and 1 at 3.05 Å)", "Cl2": "3 Ag (1 at 2.47 and 2 at 2.54 Å)", "Cl3": "3 Ag (1 at 2.45, 1 at 2.46 and 1 at 2.79 Å, the nearest two 94° apart)", "Cl4": "3 Ag (1 at 2.46, 1 at 2.47 and 1 at 2.90 Å, the nearest two 101° apart)"}, "shortest_distances_of_other_pairs_Å": {"Ag–Ag": 3.31}, "lowest_mixture_of_other_formulas": [{"formula": "Ag3Cl5", "space_group": "C2/m", "share_of_atoms": 0.485, "formation_energy_eV_per_atom": -0.621, "structure_is_by_analogy": true}, {"formula": "Ag3Cl4", "space_group": "P-1", "share_of_atoms": 0.424, "formation_energy_eV_per_atom": -0.66, "structure_is_by_analogy": true}, {"formula": "Br2", "share_of_atoms": 0.091}], "energy_above_that_mixture_meV_per_atom": 80}, "notes_on_the_results": {"notes": ["DFT reaches this structure both by itself and after a learned potential has taken the relaxation's first steps. No distortion of lower symmetry was looked for, except any that an order of spins or orbitals brings, so the crystal may be unstable against one.", "Through its 1 Br and 6 Cl, Ag1 shares a face with 1 Ag, edges with 2 Ag, and corners with 8 Ag. Through its 5 Cl, Ag2 shares a face with 1 Ag, edges with 2 Ag, and corners with 4 Ag (Ag–Cl–Ag 101 to 132°). Through its 1 Br and 4 Cl, Ag3 shares edges with 3 Ag, and corners with 5 Ag (Ag–Cl/Br–Ag 101 to 149°)."], "on_the_method": {"known_error": "On compounds with a large volume per atom in our tests, it missed measured formation enthalpies by 0.06 eV per atom and volumes by 1.7% on average. Its competing phases and elements may have used any of our builds. Put on one zero, their energies agreed within 0.13 meV per atom in nine of ten, but about one magnetic run in fifty ended in another state."}}, "run_times": {"relaxation_and_ground_state": ["The learned potential PET-MAD, first guess at the structure, which DFT may not use (11 atoms): 9 s on 4 vCPUs (AMD EPYC).", "r²SCAN+rVV10 single point, 3 runs (11 atoms): from 24 s (75 k-points, light settings) to 38 s (36 k-points, spin-polarised) on 4 vCPUs (Intel Xeon), summing to 99 s.", "r²SCAN+rVV10 single point, 13 runs (spin-polarised): from 10 s (11 atoms, 75 k-points, light settings) to 1.8 min (22 atoms, 160 k-points) on 16 vCPUs, summing to 6.9 min.", "r²SCAN+rVV10 relaxation, 3 runs (spin-polarised): from 15 s (11 atoms, 60 k-points, 6 steps) to 4.2 min (22 atoms, 160 k-points, 8 steps) on 16 vCPUs, summing to 6.0 min.", "r²SCAN+rVV10 single point with band energies (22 atoms, 160 k-points, bands at 149 k-points, spin-polarised): 3.6 min on 16 vCPUs (Intel Xeon).", "Together these used 4.5 vCPU-hours."]}}